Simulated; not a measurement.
{"formula": "Cu5Sn", "space_group": "C2/m", "property": "relaxed structure and formation energy", "method": {"name": "r²SCAN", "program": "dft", "known_error": "On alloys and other crystals with few anions or none in our tests, it missed measured formation enthalpies by 0.05 eV per atom and volumes by 1.5% on average. Its competing phases and elements may have used any of our builds. Put on one zero, their energies agreed within 0.13 meV per atom in nine of ten, but about one magnetic run in fifty ended in another state."}, "notes": ["A learned potential took the relaxation's first steps, and DFT finished it. No distortion of lower symmetry was looked for, except any that an order of spins or orbitals brings, so the crystal may be unstable against one.", "The values with spin–orbit coupling rest on a further run, with no atom moved. All the others leave it out.", "The hull is built from a list of measured and predicted phases of these elements, in the same method. Most of those were relaxed by a learned potential and then loosely by DFT, which in a few left the potential's cell as it was.", "In our tests the cohesive energies of 22 transition metals missed by 0.4 eV per atom on average, and a compound carries its elements' errors in proportion.", "The states at the Fermi level are averaged over about 0.1 eV.", "A label such as Cu1 counts that element's sites, in the structure's order.", "The formation energy is relative to fcc Cu and grey Sn.", "r²SCAN puts grey tin, the reference for Sn, about 0.1 eV per atom too far below white tin, the metal (against the real difference in Mehl et al., arXiv:2010.07168). So a metal's formation energy can be about 0.1 eV too high for each Sn atom, as our fit to measured intermetallics also finds, with a wide scatter. That changes its energy above the hull only where elemental Sn is a competing phase."], "values": {"formation_energy_eV_per_atom": 0.048, "energy_above_hull_meV_per_atom": 48, "cohesive_energy_eV_per_atom": 3.74, "band_gap_eV": 0.0, "states_at_fermi_level_per_eV_per_atom": 0.28, "unenhanced_sommerfeld_coefficient_mJ_per_K2_per_mol_of_atoms": 0.67, "density_g_per_cm3": 9.19, "volume_Å3_per_atom": 13.15, "magnetic_order": "none", "formation_energy_with_spin_orbit_eV_per_atom": 0.049, "band_gap_with_spin_orbit_eV": 0.0, "states_at_fermi_level_with_spin_orbit_per_eV_per_atom": 0.28, "dimensions_of_bonding": 3, "is_polar": false, "nearest_neighbours_Å": {"Cu–Cu": 2.5, "Cu–Sn": 2.64}, "neighbours": {"Cu1": "10 Cu (2 at 2.59, 4 at 2.60 and 4 at 2.63 Å) and 2 Sn at 2.67 Å [cuboctahedron]", "Cu2": "10 Cu at 2.50 to 2.84 Å and 2 Sn at 2.71 Å [cuboctahedron]", "Cu3": "9 Cu at 2.50 to 2.84 Å and 3 Sn (1 at 2.64 and 2 at 2.69 Å) [cuboctahedron]", "Sn": "12 Cu at 2.64 to 2.71 Å [cuboctahedron]"}, "shortest_distances_of_other_pairs_Å": {"Sn–Sn": 3.74}, "lowest_mixture_of_other_formulas": [{"formula": "Cu", "share_of_atoms": 0.833}, {"formula": "Sn", "share_of_atoms": 0.167}], "energy_above_that_mixture_meV_per_atom": 48}, "measured": ["Measured on SnCu5 (phase not stated): band gap 0 eV (metallic, no gap)."], "structure": {"cell": {"a": 8.306, "b": 3.738, "c": 5.345, "beta": 108.03}, "sites": [["Cu", "2a", 0, 0, 0], ["Cu", "4i", 0.3285, 0, 0.1515], ["Cu", "4i", 0.3341, 0, 0.6857], ["Sn", "2c", 0, 0, 0.5]], "relaxed_in": "r²SCAN", "before_relaxation": {"source": "a calculated one from the Alexandria database", "space_group": "C2/m", "cell": {"a": 8.449, "b": 3.762, "c": 5.41, "beta": 107.61}, "sites": [["Cu", "2a", 0, 0, 0], ["Cu", "4i", 0.3285, 0, 0.1518], ["Cu", "4i", 0.3329, 0, 0.6848], ["Sn", "2c", 0, 0, 0.5]]}}, "notes_on_the_results": {"notes": ["Another structure of this formula, one from our own calculations in space group P-62m, lies 6 meV per atom below the crystal. That structure has a formation energy of 0.042 eV per atom and 13.2 Å³ per atom, and is listed with 6 atoms in its primitive cell. On its own mesh of k-points, that structure's gap is zero in r²SCAN.", "No lower state came from starting with parallel spins."]}, "run_times": {"relaxation_and_ground_state": ["The learned potential PET-MAD, first guess at the structure, which DFT may not use (6 atoms): 14 s on 4 vCPUs (AMD EPYC).", "r²SCAN single point, 3 runs (6 atoms): from 9 s (120 k-points, spin-polarised) to 34 s (450 k-points, spin-polarised, light settings) on 4 vCPUs, summing to 66 s.", "r²SCAN single point, 2 runs (6 atoms, 450 k-points, light settings): 4 s and 7 s (spin-polarised) on 16 vCPUs (AMD EPYC).", "r²SCAN relaxation (6 atoms, 480 k-points, 8 steps): 10 s on 16 vCPUs (AMD EPYC).", "r²SCAN relaxation (6 atoms, 1,200 k-points, 5 steps): 40 s on 4 vCPUs (AMD EPYC).", "r²SCAN single point with band energies (6 atoms, 576 k-points, bands at 761 k-points): 31 s on 4 vCPUs (AMD EPYC).", "r²SCAN single point with density of states (6 atoms, 288 k-points, 2,304-point k-mesh for the density of states): 18 s on 4 vCPUs (AMD EPYC).", "r²SCAN+SOC single point with density of states (6 atoms, 288 k-points, 2,304-point k-mesh for the density of states): 34 s on 16 vCPUs (AMD EPYC).", "Together these used 26 vCPU-minutes."]}}